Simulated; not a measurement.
{"property": "formation energy and charge levels of a defect in a 2D semiconductor or insulator", "host": "monolayer MoSe₂ (2H)", "formula": "MoSe2", "defect": "Ti on a site of Mo", "symbol": "Ti_Mo", "series": ["Atoms on a site of Mo, in monolayer MoSe₂, with what is put in changing", "Monolayers with Ti on the site of a cation, with the host changing"], "method": "Plane-wave PAW DFT in our DFT code, on a free-standing monolayer that repeats only in its plane, with no symmetry and no vibrations. r²SCAN+rVV10 made 60 rough relaxations in a cell of 48 sites at one k-point, from different sites, remade bonds, random moves and net spins, and from the lowest neutral shapes among 120 relaxations in the learned potential PET-MAD and in another. r²SCAN+rVV10 relaxed the lowest few at each charge in the main cell of 108 sites at Γ, and HSE06, which has no dispersion here, relaxed the lowest few of those, and each charge's shape at the next. r²SCAN+rVV10 also tried HSE06's lowest. rev-vdW-DF2 relaxed only r²SCAN+rVV10's lowest, or failing that HSE06's. Each of these three functionals has its own lattice, which is held. Forces were brought under 0.025 eV/Å. The charges from −2 to +2 were tried. The screened hybrid is a single point on HSE06's structure. It is r²SCAN with a share of exact exchange that follows the sheet's calculated screening, from 6% at short range to 100% at long range. Spin–orbit coupling is only in the values that name it, which are single points with any moment along the normal. Each listed charge's lowest state in the main cell was tested by our DFT code's search for lower electronic states. A charged cell is corrected to a lone defect by our own form of the dielectric-slab correction (after Komsa and others, Phys. Rev. X 4, 031044), with r²SCAN+rVV10's static polarisabilities and the far atoms' potentials.", "lab_check_and_known_error": "This kind missed its lab check for levels, sites and ionisation energies, and passed it for the type of doping. The levels were measured by tunnelling in Mo and W dichalcogenides on substrates, while these sheets are free, and are themselves uncertain by 0.1 to 0.35 eV. With spin–orbit shifts added, HSE06's one-electron levels missed 21 measured depths by 0.30 eV on average (14% of the gap, against a mark of 10%), mostly by being shallower, and ordered 87% of clearly different pairs rightly. Its charge transition levels missed 12 by 0.29 eV (15%), the screened hybrid's by 0.27 (14%), and both ordered only 55% rightly. HSE06 had the measured type of doping in 24 of 26 cases, and the site, shape or spin in 10 of 14, some of them measured on thicker crystals, and two hosts' ionisation energies missed by 3% on average. Before doubtful measurements were set aside those were 25 of 29, 10 of 15 and, for three hosts, 6%. No formation energy was checked against a measurement. In r²SCAN+rVV10, and mostly in Mo and W dichalcogenides, a cell about twice as large moved formation energies and levels by 0.02 eV on average (under 1% of the mean energy or gap), though a shallow carrier's can move by 0.2. In that functional VASP repeated 49 formation energies to 0.02 eV on average (0.7% of their mean size), and 99 levels to under 0.01 eV (0.3% of the gap). In 59 cases from across this kind, a search with three times the starts found an HSE06 state that was over 0.1 eV lower (4% of a typical gap) at 10 of 195 charges, by up to 0.85 eV, though at none in a Mo or W dichalcogenide.", "definitions": "A defect counts as named while its guests stay near their sites and no other atom leaves its own by most of a bond. Other defects of the same atoms, such as swaps, weren't searched in full. Charge transition levels are thermodynamic, between the lowest shapes and spins found at each charge, and include the weakly screened energy of charging a sheet in vacuum. Of the band gaps, only the screened hybrid's and G₀W₀'s have that energy too, so a level just beyond another method's edge (a negative depth) can be inside a free sheet's gap. The screened hybrid's depths can be a few tenths of an eV too large, as its gap is mostly wider than G₀W₀'s and lacks spin–orbit coupling. A substrate or a dielectric would narrow the gap, and make donors and acceptors shallower. A carrier spreads over the cell if its mean weight on the outer half of the atoms is over 60% of that on all. A charge that is only such a carrier isn't counted, and a method that doesn't hold a charge has no value for its levels. A defect that is positive at mid-gap acts as a donor, and one that is negative as an acceptor, while a neutral one may still be a deep trap. There two charges are given where a level lies within 0.1 eV, and a neutral defect's spread carrier counts as given up. The screening length is 2π times the in-plane polarisability. One-electron levels are Kohn–Sham eigenvalues above that method's valence band, aligned by the far atoms with no charge correction. They're among the ten bands on either side of the last filled one, less those that spread over the cell. Without spin or spin–orbit coupling each holds two electrons. HSE06's solid reservoirs have r²SCAN+rVV10's cells, which are scaled to its own minimum unless they hold layers, chains or molecules. In a limit that is rich in one of the host's elements, the monolayer sets the other's, and no further compound is considered. A method in which the monolayer is unstable against its elements has no such limits. Heights count from the bent sheet, and nearest atoms are in Å from the defect's middle, with z along the normal. Moments are Hirshfeld's. A small v is a vacancy.", "notes": ["Ti_Mo(+1) has another spin within 0.05 eV in HSE06, so its spin is undecided.", "Ti_Mo(0) has another spin within 0.05 eV in HSE06, so its spin is undecided.", "At the charge +2, HSE06 didn't hold a further hole at the defect."], "host_values": {"lattice_constants_Å": {"HSE06": [3.281], "r²SCAN+rVV10": [3.304], "rev-vdW-DF2": [3.304]}, "bonds_in_HSE06_Å": {"Mo–Se": [2.51]}, "band_gap_eV": {"HSE06": 1.98, "screened hybrid": 2.44, "r²SCAN+rVV10": 1.57, "rev-vdW-DF2": 1.49, "r²SCAN+rVV10 with spin–orbit coupling": 1.46, "G₀W₀ from r²SCAN, on HSE06's structure": 2.18}, "valence_band_from_the_vacuum_eV": {"HSE06": -5.72, "screened hybrid": -5.99, "r²SCAN+rVV10": -5.58, "rev-vdW-DF2": -5.53, "r²SCAN+rVV10 with spin–orbit coupling": -5.48}, "static_screening_length_in_r²SCAN+rVV10_Å": 49.5, "carriers_trapped_by_the_perfect_sheet": {"about": "In the same cells and methods, the sheet with no defect was searched for a pair of holes or of electrons that traps itself, from joined atoms and broken bonds, and in HSE06 for a single carrier, from a few distortions. A positive depth means that they are lower trapped than in the band, and a negative one that the state is metastable. No barrier to trapping was calculated, and none of this was checked against a measurement.", "states": [{"carriers": "an electron", "structure_in_HSE06": "No bond is made or broken. The largest moment is 0.53 μB, on Mo.", "transition": "(0/-1)", "below_the_conduction_band_eV": {"HSE06": -0.29, "screened hybrid": -0.07}}]}, "formation_energy_eV_per_formula_unit": {"HSE06": -2.31, "r²SCAN+rVV10": -2.05, "rev-vdW-DF2": -1.85}}, "formation_energy_when_neutral_eV": {"from hcp Ti and bcc Mo": {"HSE06": -0.3, "r²SCAN+rVV10": -0.44, "rev-vdW-DF2": -0.23}, "on the two limits": "They are lower bounds, since a guest's own compounds with the host's elements may form first, which can raise them by several eV.", "Mo-rich, with Ti from hcp Ti": {"HSE06": -0.3, "r²SCAN+rVV10": -0.44, "rev-vdW-DF2": -0.23}, "Se-rich, with Ti from hcp Ti": {"HSE06": -2.61, "r²SCAN+rVV10": -2.48, "rev-vdW-DF2": -2.08}}, "charge_with_the_Fermi_level_at_mid_gap": {"HSE06": "-1", "screened hybrid": "-1", "r²SCAN+rVV10": "-1", "rev-vdW-DF2": "-1"}, "charges_stable_within_the_gap": {"HSE06": [0, -1, -2], "screened hybrid": [1, 0, -1, -2]}, "charge_transition_levels": [{"transition": "(+1/0)", "from_the_vacuum_eV": {"HSE06": -5.73, "screened hybrid": -5.73, "r²SCAN+rVV10": -5.72, "rev-vdW-DF2": -5.72, "r²SCAN+rVV10 with spin–orbit coupling": -5.72}, "above_the_valence_band_eV": {"HSE06": -0.01, "screened hybrid": 0.25, "r²SCAN+rVV10": -0.14, "rev-vdW-DF2": -0.19, "r²SCAN+rVV10 with spin–orbit coupling": -0.24}, "below_the_conduction_band_eV": {"HSE06": 1.99, "screened hybrid": 2.18, "r²SCAN+rVV10": 1.71, "rev-vdW-DF2": 1.68, "r²SCAN+rVV10 with spin–orbit coupling": 1.7}}, {"transition": "(0/-1)", "from_the_vacuum_eV": {"HSE06": -4.93, "screened hybrid": -4.94, "r²SCAN+rVV10": -4.94, "rev-vdW-DF2": -4.98, "r²SCAN+rVV10 with spin–orbit coupling": -4.93}, "above_the_valence_band_eV": {"HSE06": 0.79, "screened hybrid": 1.05, "r²SCAN+rVV10": 0.64, "rev-vdW-DF2": 0.55, "r²SCAN+rVV10 with spin–orbit coupling": 0.55}, "below_the_conduction_band_eV": {"HSE06": 1.18, "screened hybrid": 1.39, "r²SCAN+rVV10": 0.93, "rev-vdW-DF2": 0.94, "r²SCAN+rVV10 with spin–orbit coupling": 0.91}}, {"transition": "(-1/-2)", "from_the_vacuum_eV": {"HSE06": -4.11, "screened hybrid": -4.12, "r²SCAN+rVV10": -4.13, "rev-vdW-DF2": -4.18, "r²SCAN+rVV10 with spin–orbit coupling": -4.12}, "above_the_valence_band_eV": {"HSE06": 1.61, "screened hybrid": 1.87, "r²SCAN+rVV10": 1.45, "rev-vdW-DF2": 1.36, "r²SCAN+rVV10 with spin–orbit coupling": 1.36}, "below_the_conduction_band_eV": {"HSE06": 0.36, "screened hybrid": 0.57, "r²SCAN+rVV10": 0.12, "rev-vdW-DF2": 0.14, "r²SCAN+rVV10 with spin–orbit coupling": 0.1}}], "agreement_of_the_methods": "HSE06, r²SCAN+rVV10 and rev-vdW-DF2 agree on the sign of the formation energy from the elements, and span 0.21 eV, or 48% of the largest. HSE06, screened hybrid, r²SCAN+rVV10 and rev-vdW-DF2 agree on its charge at mid-gap. From the vacuum, the 4 functionals' (+1/0) levels span 0.01 eV, or 1% of HSE06's gap. From the vacuum, the 4 functionals' (0/-1) levels span 0.05 eV, or 3% of HSE06's gap. From the vacuum, the 4 functionals' (-1/-2) levels span 0.07 eV, or 4% of HSE06's gap.", "states": [{"charge": 1, "method": "HSE06", "net_spin_μB": 3, "structure": "One Ti lies on a site of Mo, with 6 Se at 2.53 Å and 6 Mo at 3.36 Å.", "largest_moments_μB": ["Ti 0.43", "Mo 0.38", "Mo 0.38", "Mo 0.38", "Mo 0.38", "Mo 0.38", "Mo 0.38"], "Bader_charges_e": ["Ti +1.63"], "one_electron_levels_in_the_gap_eV": {"HSE06": ["1.58: up, empty, 75% on Mo, 25% on Se", "0.61 (×2): down, empty, 62% on Mo, 27% on Se, 11% on Ti", "0.78: down, empty, 55% on Mo, 31% on Se, 15% on Ti"], "r²SCAN+rVV10 with spin–orbit coupling": ["0.10: empty", "0.21: empty", "0.28: empty", "1.23: empty"]}, "charge_correction_eV": 0.69, "nearest_atoms": ["Ti 0.00 0.00 0.00", "Se 0.00 1.94 1.63", "Se 1.68 -0.97 1.63", "Se 1.68 -0.97 -1.63", "Se -1.68 -0.97 1.63", "Se 0.00 1.94 -1.63", "Se -1.68 -0.97 -1.63", "Mo -1.66 2.92 0.00", "Mo 1.70 -2.90 0.00", "Mo 3.36 -0.03 0.00", "Mo 1.66 2.92 0.00", "Mo -3.36 -0.03 0.00", "Mo -1.70 -2.90 0.00"], "next_states_found": [{"higher_by_eV": {"HSE06": 0.03}, "net_spin_μB": 1, "structure": "One Ti lies on a site of Mo, with 6 Se at 2.53 Å and 6 Mo at 3.36 Å. Its moments are opposed (a broken-symmetry state), so this isn't a true gap between multiplets."}]}, {"charge": 0, "method": "HSE06", "net_spin_μB": 2, "structure": "One Ti lies 0.05 Å sideways from a site of Mo, with 6 Se at 2.52 (×4) and 2.56 (×2) Å and 6 Mo at 3.27 (×2), 3.35 (×2) and 3.41 (×2) Å.", "largest_moments_μB": ["Mo 0.40", "Mo 0.40", "Mo 0.36", "Mo 0.36", "Ti 0.27"], "Bader_charges_e": ["Ti +1.61"], "one_electron_levels_in_the_gap_eV": {"HSE06": ["1.76: up, empty, 74% on Mo, 25% on Se", "0.78: down, empty, 60% on Mo, 29% on Se, 11% on Ti", "0.84: down, empty, 56% on Mo, 30% on Se, 14% on Ti"], "r²SCAN+rVV10 with spin–orbit coupling": ["0.02: filled", "0.30: empty", "0.35: empty", "1.35: empty"]}, "nearest_atoms": ["Ti 0.00 0.00 0.00", "Se -0.05 1.90 1.64", "Se 1.62 -0.99 1.64", "Se 1.62 -0.99 -1.64", "Se -0.05 1.90 -1.65", "Se -1.71 -0.99 1.62", "Se -1.71 -0.99 -1.62", "Mo 3.27 0.00 0.00", "Mo 1.63 2.83 0.00", "Mo -1.68 2.89 0.00", "Mo 1.66 -2.90 0.00", "Mo -3.41 -0.06 0.00", "Mo -1.75 -2.92 0.00"], "next_states_found": [{"higher_by_eV": {"HSE06": 0.02}, "net_spin_μB": 0, "structure": "One Ti lies 0.05 Å sideways from a site of Mo, with 6 Se at 2.52 (×4) and 2.55 (×2) Å and 6 Mo at 3.27 (×2), 3.35 (×2) and 3.41 (×2) Å. Its moments are opposed (a broken-symmetry state), so this isn't a true gap between multiplets."}]}, {"charge": -1, "method": "HSE06", "net_spin_μB": 1, "structure": "One Ti lies 0.06 Å sideways from a site of Mo, with 6 Se at 2.49 (×2) and 2.54 (×4) Å and 6 Mo at 3.26 (×2), 3.32 (×2) and 3.40 (×2) Å.", "largest_moments_μB": ["Mo 0.39", "Mo 0.39", "Ti 0.12"], "Bader_charges_e": ["Ti +1.60"], "one_electron_levels_in_the_gap_eV": {"HSE06": ["0.08: up, filled, 59% on Mo, 32% on Se, 9% on Ti", "0.16: up, filled, 68% on Mo, 25% on Se, 6% on Ti", "0.21: up, filled, 60% on Mo, 29% on Se, 10% on Ti", "1.93: up, empty, 76% on Mo, 23% on Se", "0.20 (×2): down, filled, 63% on Mo, 28% on Se, 9% on Ti", "0.97: down, empty, 58% on Mo, 31% on Se, 12% on Ti"], "r²SCAN+rVV10 with spin–orbit coupling": ["0.00: filled", "0.10 (×2): filled", "0.20 (×2): filled", "0.47: empty"]}, "charge_correction_eV": 0.74, "nearest_atoms": ["Ti 0.00 0.00 0.00", "Se 1.60 -0.93 -1.66", "Se 1.61 -0.93 1.66", "Se -1.71 -0.93 -1.63", "Se -0.05 1.95 1.63", "Se -0.05 1.95 -1.63", "Se -1.71 -0.93 1.63", "Mo 3.26 0.04 0.00", "Mo 1.59 -2.84 0.00", "Mo -1.70 -2.85 0.00", "Mo 1.62 2.90 0.00", "Mo -3.40 -0.02 0.00", "Mo -1.68 2.95 0.00"]}, {"charge": -2, "method": "HSE06", "net_spin_μB": 0, "structure": "One Ti lies on a site of Mo, with 6 Se at 2.52 Å and 6 Mo at 3.32 Å.", "Bader_charges_e": ["Ti +1.60"], "one_electron_levels_in_the_gap_eV": {"HSE06": ["0.36 (×3): filled, 59% on Mo, 31% on Se, 10% on Ti"], "r²SCAN+rVV10 with spin–orbit coupling": ["0.23 (×2): filled", "0.34 (×4): filled"]}, "charge_correction_eV": 2.94, "nearest_atoms": ["Ti 0.00 0.00 0.00", "Se -1.65 -0.95 1.65", "Se -1.65 -0.95 -1.65", "Se 0.00 1.91 1.65", "Se 0.00 1.91 -1.65", "Se 1.65 -0.95 1.65", "Se 1.65 -0.95 -1.65", "Mo 1.66 -2.87 0.00", "Mo -1.66 2.87 0.00", "Mo 3.32 0.00 0.00", "Mo 1.65 2.87 0.00", "Mo -3.32 0.00 0.00", "Mo -1.66 -2.87 0.00"]}], "run_times": ["r²SCAN+rVV10 single point in our DFT code (48 atoms): 16 s on 4 vCPUs (AMD EPYC).", "r²SCAN+rVV10 rough relaxations of the search, up to eight in turn, in our DFT code, 15 runs (48 atoms): 54 to 1,508 s each on 4 vCPUs (AMD EPYC, Intel Xeon).", "relaxations with a learned potential, and not DFT (48 atoms): 8 s on one shared H100.", "relaxations with the learned potential PET-MAD, and not DFT (48 atoms): 76 s on 16 vCPUs (Intel Xeon).", "r²SCAN+rVV10 single point in our DFT code, 6 runs (108 atoms): 37 to 113 s each on 16 vCPUs (AMD EPYC).", "r²SCAN+rVV10 relaxation in our DFT code, 8 runs (108 atoms): 61 to 258 s each on 16 vCPUs (AMD EPYC, Intel Xeon).", "HSE06 single point in our DFT code (108 atoms): 18 s on one H200.", "HSE06 relaxation in our DFT code (108 atoms): 17 s on one H100.", "HSE06 relaxation in our DFT code, 7 runs (108 atoms): 12 to 23 s each on one H200.", "HSE06 relaxation in our DFT code (108 atoms): 961 s on 16 vCPUs (Intel Xeon).", "HSE06 search for a lower electronic state in our DFT code, 3 runs (108 atoms): 44 to 49 s each on one H200.", "r²SCAN+rVV10 search for a lower electronic state in our DFT code, 5 runs (108 atoms): 283 to 2,306 s each on 16 vCPUs (AMD EPYC, Intel Xeon).", "screened hybrid single point in our DFT code (108 atoms): 23 s on one H200.", "screened hybrid single point with a search for a lower electronic state in our DFT code, 4 runs (108 atoms): 41 to 114 s each on one H200.", "rev-vdW-DF2 single point in our DFT code (108 atoms): 30 s on 16 vCPUs (AMD EPYC).", "rev-vdW-DF2 relaxation with a search for a lower electronic state in our DFT code, 4 runs (108 atoms): 75 to 270 s each on 16 vCPUs (AMD EPYC).", "r²SCAN+rVV10 spin–orbit single point in our DFT code (108 atoms): 14 s on one H200.", "r²SCAN+rVV10 spin–orbit single point with a search for a lower electronic state in our DFT code, 2 runs (108 atoms): 46 to 52 s each on one H100.", "r²SCAN+rVV10 spin–orbit single point with a search for a lower electronic state in our DFT code, 2 runs (108 atoms): 18 to 42 s each on one H200.", "HSE06 search for a lower electronic state in our DFT code (108 atoms): 64 s on one H100."]}